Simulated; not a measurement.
{"formula": "Ra2I3Br", "space_group": "C2/m", "property": "electric field gradients and quadrupole couplings", "method": {"name": "r²SCAN+rVV10", "program": "dft", "known_error": "In our tests on 74 crystals, 83 quadrupole couplings of various elements lay typically 10% from the measured ones, and within 25% four times in five, though small ones can be far off."}, "notes": ["The gradients are for atoms at rest. Vzz is the tensor's principal value of largest size. A coupling is the size of eQVzz/h, for the isotope's tabulated quadrupole moment Q (Stone, IAEA, INDC(NDS)-0833, 2021). A site's number counts its element's sites in the structure's order.", "Spin–orbit coupling is left out, which can move the gradients at and beside I. In our tests it moved some heavy elements' by next to nothing, and Bi's in Bi₂Se₃ by over half.", "We haven't compared a gradient at Ra1 and Ra2 with measurement, so the known error doesn't cover it.", "The remaining notes are on the crystal's structure and ground state.", "Nearly all the compounds of Ra from which the hull is built are copies of like elements' compounds, so a missing competing phase is likelier than usual.", "The gap of a halide in r²SCAN+rVV10 is typically 25 to 35% too narrow, by our tests.", "With spin–orbit coupling a gap in r²SCAN+rVV10 is usually too narrow, so it needn't be nearer the real one than the gap without."], "caution": "Some of these results are doubtful; see the notes after them.", "values": {"sites": {"Ra1": {"Vzz_1e21_V_per_m2": 2.15, "asymmetry": 0.1}, "Ra2": {"Vzz_1e21_V_per_m2": -2.32, "asymmetry": 0.49}, "I1": {"Vzz_1e21_V_per_m2": 0.68, "asymmetry": 0.1, "isotope": "127I", "quadrupole_coupling_size_MHz": 11.3, "highest_NQR_line_MHz": 3.37}, "I2": {"Vzz_1e21_V_per_m2": 1.49, "asymmetry": 0.8, "isotope": "127I", "quadrupole_coupling_size_MHz": 24.7, "highest_NQR_line_MHz": 6.75}, "I3": {"Vzz_1e21_V_per_m2": 1.22, "asymmetry": 0.99, "isotope": "127I", "quadrupole_coupling_size_MHz": 20.3, "highest_NQR_line_MHz": 5.37}, "Br": {"Vzz_1e21_V_per_m2": -0.78, "asymmetry": 0.25, "Vzz_axis": "at 32° to its shortest bond (to Ra)", "isotope": "79Br", "quadrupole_coupling_size_MHz": 5.82, "highest_NQR_line_MHz": 2.94}}}, "structure": {"cell": {"a": 19.439, "b": 5.852, "c": 10.158, "beta": 100.11}, "sites": [["Ra", "4i", 0.1165, 0, 0.3827], ["Ra", "4i", 0.3755, 0, 0.1327], ["I", "4i", 0.1841, 0, 0.0617], ["I", "4i", 0.3106, 0, 0.4371], ["I", "4i", 0.4395, 0, 0.8112], ["Br", "4i", 0.0628, 0, 0.6849]], "relaxed_in": "r²SCAN+rVV10", "starting_structure": "a guess, made by putting other elements into another crystal's structure, with its cell estimated from like compounds, by learned potentials and a fit to DFT's volumes"}, "ground_state": {"method": "r²SCAN+rVV10", "program": "dft", "energy_above_hull_meV_per_atom": 65, "magnetic_order": "none"}, "notes_on_the_results": {"notes": ["By Löwdin's projections, Br's p orbital along the axis of Vzz holds 1.83 electrons, and the two across it 1.83 each on average. These counts move charge from anions to cations, so they compare only between sites with like neighbours, and to about 0.03 electron. In our tests an imbalance of under 0.2 electron followed the gradient poorly.", "Where the asymmetry is near 1, Vzz's sign and axis say little.", "The remaining notes are on the crystal's structure and ground state.", "The crystal's relaxation moved far from the starting structure."]}, "run_times": {"this_property": ["r²SCAN+rVV10 single point with electric field gradients (12 atoms, 80 k-points): 32 s on 16 vCPUs (Intel Xeon).", "r²SCAN+rVV10 single point (12 atoms, 80 k-points): 48 s on 16 vCPUs (Intel Xeon).", "Together these used 21 vCPU-minutes."]}}